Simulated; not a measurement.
{"formula": "Rb2LiU2S6", "space_group": "C2/m", "property": "magnetic ground state among collinear orders", "method": {"name": "r²SCAN+rVV10", "program": "dft", "known_error": "On compounds of Ce, Yb and the actinides in our tests, it told rightly whether a magnet has a net moment or is an antiferromagnet in 29 of 41, and gave moments to 30 of 43 that have no magnetic order. Its competing phases and elements may have used any of our builds. Put on one zero, their energies agreed within 0.13 meV per atom in nine of ten, but about one magnetic run in fifty ended in another state."}, "notes": ["The moments are spins alone, and a site's is that within a sphere whose radius is about 0.4 of its atom's shortest bond.", "A label such as S1 counts that element's sites, in the structure's order.", "The values with spin–orbit coupling rest on a further run, with no atom moved and the spins started along c. All the others leave it out. A small change in an actinide's spin doesn't show that the coupling matters little.", "A partly filled 5f shell has several states in r²SCAN, and a calculation can end in one that is up to 0.1 eV per atom above the lowest, with another gap and another ranking of the magnetic orders.", "The moments on uranium are the spins alone, without the orbital moment, which opposes the spin and is usually as large or larger. The real moments on uranium, and their order, may be quite different, or they may vanish.", "r²SCAN puts the filled 5f levels of uranium too high and the empty ones too low, so the real gap may be much wider than r²SCAN's.", "The ground state's two gaps alone don't show whether spin–orbit coupling has inverted the bands."], "caution": "Some of these results are doubtful; see the notes after them.", "values": {"magnetic_order": "ferromagnetic", "kind_of_order_is_decided_in_this_method": false, "net_moment_μB_per_formula_unit": 3.0, "magnetisation_T": 0.11, "site_moments_μB": {"U": 1.56, "S1": -0.07, "S2": -0.08}, "with_spin_orbit": {"sizes_of_spin_moments_μB": {"U": 1.42}, "net_spin_moment_μB_per_formula_unit": 2.78}, "without_it_on_the_same_k_points": {"sizes_of_spin_moments_μB": {"U": 1.56}, "net_spin_moment_μB_per_formula_unit": 3.0}, "list_of_orders": [{"order": "spins opposed in none of the U–U pairs at 3.98 Å, none at 6.86 Å and all at 7.97 Å", "energy_meV_per_magnetic_atom": 0.0}, {"order": "parallel spins", "energy_meV_per_magnetic_atom": 0}, {"order": "spins opposed in 1/3 of the U–U pairs at 3.98 Å, none at 6.86 Å and all at 7.97 Å", "energy_meV_per_magnetic_atom": 0.8}, {"order": "spins opposed in 1/3 of the U–U pairs at 3.98 Å, none at 6.86 Å and none at 7.97 Å", "energy_meV_per_magnetic_atom": 0.9}, {"order": "spins opposed in all of the U–U pairs at 3.98 Å, none at 6.86 Å and none at 7.97 Å", "energy_meV_per_magnetic_atom": 106}]}, "structure": {"cell": {"a": 6.862, "b": 12.01, "c": 7.966, "beta": 105.42}, "sites": [["Rb", "4g", 0, 0.1571, 0], ["Li", "2c", 0, 0, 0.5], ["U", "4h", 0, 0.3338, 0.5], ["S", "4i", 0.2861, 0, 0.317], ["S", "8j", 0.2319, 0.1774, 0.6871]], "relaxed_in": "r²SCAN+rVV10", "starting_structure": "a calculated one from the Alexandria database"}, "ground_state": {"method": "r²SCAN+rVV10", "program": "dft", "energy_above_hull_meV_per_atom": 17}, "notes_on_the_results": {"notes": ["By their coarse meshes of k-points, the list's energies can be several meV off.", "The magnetic order is undecided, since the lowest states are too close to rank with confidence. The values are for one of them.", "This is the lowest state found from 14 collinear starts. The list's distances and energies, per U, are from rougher runs with fewer k-points, on the structure relaxed from parallel spins. The list leaves out further states, from +1.7 up."]}}